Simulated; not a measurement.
{"film": "amorphous SrTiO₃", "guest": "Ru", "method": "Plane-wave PAW DFT in our DFT code, at Γ, in fixed periodic cells with one added atom of the guest. Many starts were proposed by a learned potential, and r²SCAN found every structure here, with a cutoff of 330 eV, coarse grids and a held total spin. Energies are single points at those structures, with a free spin and the program's search for lower electronic states, in r²SCAN, r²SCAN+rVV10 and PBEsol at 570 eV, and in HSE06 and DD-PBE0 at 510 eV. (The cutoffs are smooth, and the program's warnings quote their upper ends, 10% higher.) Another method may prefer another site, spin or path than r²SCAN's. DD-PBE0 is PBE0 with 1/ε∞ of exact exchange, here 0.26. A full shell with a wide gap was tested for a magnetic state only in r²SCAN. There is no spin–orbit coupling, and no thermal or zero-point term. A cell's highest filled and lowest empty Kohn–Sham levels are given where they lie at the guest, shifted for its images, which can put them outside the gap.", "cells": "The film is modelled by 6 periodic cells, with no surface, which were chosen from 8 for a low energy and a wide gap. First the learned potential PET-MAD-S 1.6 quenched them from the melt at a median rate of about 60 K/ps, with springs to keep hot anions from pairing. r²SCAN, in an earlier build of our DFT code, then aged each by keeping whichever of over 100 local disturbances lowered it, and r²SCAN+rVV10 relaxed it to zero stress. This record uses 2 of them.", "check_against_measurements": "We found no measured energy of solution or charge level to check these against. Ten ions' bonds in silica, two silicate glasses and As₂Se₃ were a mean of 3.7% from those in X-ray absorption, and mostly too long, which missed our mark of 3%. The measured ions have compensating charges nearby, which these lack, and six are in a glass of another composition.", "known_errors": "Cells scatter by a median 0.14 eV, and in 10 trials another seed's first search moved the stablest energy by a mean of 0.15 eV (each about 6% of a typical one), and at worst by 0.65 eV. In cells four times as large, 9 energies at charge +1 moved by a mean of 0.02 eV (about 1%), 16 at +2 by 0.10 eV (2%), and 10 at higher charges by 0.25 eV (5%), and at worst by 0.53 eV. About a tenth of charged sites have a potential that is centred away from the guest, and can be further off. VASP's r²SCAN, at the same structures, differed from 21 energies of solution by a mean of 0.04 eV (1.5%). A search twice as hard found a site over 0.1 eV lower for 16 of 81 charges, and ended that much higher for 3. Real films have rarer and deeper sites, and other defects, than a few small cells do, and their density may differ.", "film_alone": {"atoms_in_a_cell": {"O": 63, "Sr": 21, "Ti": 21}, "density_g_per_cm3": 4.22, "r²SCAN_permittivity_at_Γ_as_a_median_of_three_cells": {"static": 15.32, "optical": 3.8}, "gap_at_Γ_eV": {"r²SCAN": 3.57, "r²SCAN+rVV10": 3.56, "PBEsol": 3.17, "HSE06": 4.8, "DD-PBE0": 5.67}}, "definitions": "An energy of solution is that of moving one atom from its own crystal (hcp Ru, relaxed in each semilocal method on a dense mesh), or from the vacuum, to the lowest site found in a cell. Any electrons go to or from the middle of that method's gap. A real contact sets another Fermi level, and each eV higher adds the charge × 1 eV, so a negative energy needn't mean that the metal dissolves. A charge is the whole cell's, and needn't be the guest's oxidation state. Its images are corrected by Kumagai and Oba's scheme. Charges from −1 to +4 were tried. A learned potential relaxed over 100 starts in a cell, in its voids and its bonds, and at each charge r²SCAN relaxed the lowest few and some others. In cell 1 r²SCAN also started from low sites found there for Mo, Ir and W. In cell 2 r²SCAN also started from low sites found there for Rh and Ir. The guest replaces no atom, so a slow reaction with the film could end lower. A charge has values only if r²SCAN leaves no loose electron, hole or spin in the film in at least half of the cells, though the film's own bonds may take up or give a pair of electrons. A level under 0 or over the gap lies in a band. Two of the film's atoms count as bonded up to 0.33 Å over their covalent radii's sum, unless both are Si, Ge, B or P and they share two or more N, O or C neighbours. A bond is listed as broken or made only if their distance also changes by over 0.5 Å, and a metal's contacts with metals, Si or Ge aren't listed.", "stablest_charge_at_mid-gap": {"r²SCAN": "+2", "r²SCAN+rVV10": "+2", "PBEsol": "+1", "HSE06": "+2", "DD-PBE0": "+2"}, "its_mean_energy_of_solution_eV": {"from_its_crystal": {"r²SCAN": 1.61, "r²SCAN+rVV10": 1.57, "PBEsol": 2.08}, "from_the_free_atom": {"r²SCAN": -4.66, "r²SCAN+rVV10": -5.1, "PBEsol": -5.68, "HSE06": -4.23, "DD-PBE0": -4.24}}, "references'_moments_μB": {"the_free_atom": 4.0}, "mean_charge_levels_over_the_valence_edge_eV": {"r²SCAN": {"+4/+2": 1.71, "+2/+1": 2.07, "+1/0": 2.49}, "r²SCAN+rVV10": {"+4/+2": 1.71, "+2/+1": 2.07, "+1/0": 2.48}, "PBEsol": {"+4/+1": 1.52, "+1/0": 2.05}, "HSE06": {"+4/+3": 2.24, "+3/+2": 2.35, "+2/+1": 2.86, "+1/0": 3.32}, "DD-PBE0": {"+4/+3": 2.66, "+3/+2": 2.79, "+2/+1": 3.34, "+1/0": 3.79}}, "methods_agree_on": {"the_stablest_charge": false, "the_sign_from_its_crystal": true, "the_sign_from_the_free_atom": true}, "by_charge": {"0": {"mean_from_its_crystal_eV": {"r²SCAN": 2.6, "r²SCAN+rVV10": 2.55, "PBEsol": 2.55}, "mean_from_the_free_atom_eV": {"r²SCAN": -3.67, "r²SCAN+rVV10": -4.12, "PBEsol": -5.22, "HSE06": -2.85, "DD-PBE0": -2.78}, "r²SCAN_lowest_sites": {"cell 1": {"from_its_crystal_eV": 2.66, "the_same_in_VASP_6.6.1_eV": 2.67, "film's_bonds_changed": {"broken": {"Ti–O": 3, "Sr–O": 3}, "made": {"Sr–O": 3, "Ti–O": 2}}, "neighbours_Å": "O 2.00, O 2.07, O 2.12, O 2.12, Ti 2.31", "guest's_Bader_charge_e": 0.45, "cell's_moment_μB": 0, "highest_filled_level": {"over_the_film's_valence_edge_eV": 2.23, "share_on_the_guest": 0.64}, "atoms_within_3.6_Å_of_the_guest_xyz": "O 0.91 0.06 -1.79; O -1.82 -0.48 -0.87; O -1.11 -0.13 1.80; O 1.61 1.33 0.39; Ti 0.37 -1.63 1.59; Ti -1.39 -2.26 -0.84; Ti 0.56 2.90 0.11; Ti 2.63 0.76 -1.29; O 1.37 -0.21 2.71; Sr -1.34 0.99 -2.76; O -0.45 2.91 -1.38; O -0.98 -3.02 0.77; Sr -3.35 0.56 0.74; O 1.93 -2.64 1.37; O -0.27 -3.01 -1.96"}, "cell 2": {"from_its_crystal_eV": 2.54, "film's_bonds_changed": {"broken": {"Sr–O": 3, "Ti–O": 1}, "made": {"Sr–O": 2}}, "neighbours_Å": "O 2.02, O 2.04, O 2.06, O 2.15, Ti 2.30, Ti 2.42", "guest's_Bader_charge_e": 0.47, "cell's_moment_μB": 0, "highest_filled_level": {"over_the_film's_valence_edge_eV": 2.24, "share_on_the_guest": 0.6}, "atoms_within_3.6_Å_of_the_guest_xyz": "O 0.72 -1.20 -1.46; O -1.89 -0.65 -0.41; O -0.41 1.56 1.29; O 1.88 -0.08 1.04; Ti 0.34 -0.43 2.24; Ti -2.12 0.65 0.96; O 0.75 1.71 -2.46; Ti 1.11 -0.08 -2.90; O -1.66 -0.44 2.65; Sr -0.33 3.18 -0.49; O -2.77 1.90 -0.45; O 0.57 -2.25 2.61; Sr -1.85 -2.99 -0.60"}}}, "+1": {"mean_from_its_crystal_eV": {"r²SCAN": 1.9, "r²SCAN+rVV10": 1.86, "PBEsol": 2.08}, "mean_from_the_free_atom_eV": {"r²SCAN": -4.37, "r²SCAN+rVV10": -4.81, "PBEsol": -5.68, "HSE06": -3.77, "DD-PBE0": -3.74}, "r²SCAN_lowest_sites": {"cell 1": {"from_its_crystal_eV": 1.97, "the_same_in_VASP_6.6.1_eV": 1.99, "charge_correction_in_that_eV": 0.08, "film's_bonds_changed": {"broken": {"Ti–O": 3, "Sr–O": 3}, "made": {"Sr–O": 3, "Ti–O": 2}}, "neighbours_Å": "O 1.93, O 2.02, O 2.08, O 2.09, Ti 2.44", "guest's_Bader_charge_e": 0.72, "cell's_moment_μB": 1.0, "guest's_Hirshfeld_moment_μB": 0.87, "highest_filled_level": {"over_the_film's_valence_edge_eV": 1.67, "share_on_the_guest": 0.59}, "lowest_empty_level": {"over_the_film's_valence_edge_eV": 2.6, "share_on_the_guest": 0.61}, "atoms_within_3.6_Å_of_the_guest_xyz": "O 0.93 -0.01 -1.69; O -1.74 -0.52 -0.88; O -1.04 -0.19 1.79; O 1.63 1.24 0.40; Ti 0.41 -1.75 1.64; Ti -1.37 -2.32 -0.85; Ti 0.61 2.85 0.11; O 1.41 -0.32 2.68; Ti 2.71 0.76 -1.30; O -0.41 2.86 -1.37; Sr -1.31 0.98 -2.79; O -0.93 -3.06 0.76; Sr -3.32 0.52 0.73; O 1.94 -2.71 1.35"}, "cell 2": {"from_its_crystal_eV": 1.82, "charge_correction_in_that_eV": 0.09, "film's_bonds_changed": {"broken": {"Sr–O": 3, "Ti–O": 1}, "made": {"Sr–O": 2}}, "neighbours_Å": "O 1.98, O 2.03, O 2.06, O 2.07, Ti 2.44, Ti 2.49", "guest's_Bader_charge_e": 0.76, "cell's_moment_μB": 1.0, "guest's_Hirshfeld_moment_μB": 0.82, "highest_filled_level": {"over_the_film's_valence_edge_eV": 1.44, "share_on_the_guest": 0.63}, "lowest_empty_level": {"over_the_film's_valence_edge_eV": 2.83, "share_on_the_guest": 0.52}, "atoms_within_3.6_Å_of_the_guest_xyz": "O -1.82 -0.72 -0.26; O 0.73 -1.27 -1.41; O 1.77 -0.12 1.06; O -0.42 1.54 1.33; Ti 0.34 -0.48 2.36; Ti -2.15 0.65 1.08; O 0.77 1.59 -2.29; Ti 1.14 -0.16 -2.85; O -1.60 -0.48 2.71; Sr -0.33 3.23 -0.41; O -2.77 1.81 -0.35; O 0.57 -2.28 2.69"}}}, "+2": {"mean_from_its_crystal_eV": {"r²SCAN": 1.61, "r²SCAN+rVV10": 1.57, "PBEsol": 2.19}, "mean_from_the_free_atom_eV": {"r²SCAN": -4.66, "r²SCAN+rVV10": -5.1, "PBEsol": -5.58, "HSE06": -4.23, "DD-PBE0": -4.24}, "r²SCAN_lowest_sites": {"cell 1": {"from_its_crystal_eV": 1.33, "the_same_in_VASP_6.6.1_eV": 1.37, "charge_correction_in_that_eV": 0.23, "film's_bonds_changed": {"broken": {"Sr–O": 9}, "made": {"Sr–O": 8}}, "neighbours_Å": "O 1.99, O 2.01, O 2.04, O 2.08", "guest's_Bader_charge_e": 1.04, "cell's_moment_μB": 2.0, "guest's_Hirshfeld_moment_μB": 1.66, "highest_filled_level": {"over_the_film's_valence_edge_eV": 2.01, "share_on_the_guest": 0.74}, "atoms_within_3.6_Å_of_the_guest_xyz": "O 1.79 -0.77 0.44; O -1.80 0.40 -0.79; O 0.06 -0.94 -1.80; O -0.09 0.76 1.94; Ti -1.43 0.14 -2.70; Ti 1.95 -2.54 -0.25; Ti -0.76 -0.47 3.17; Sr -1.64 -2.70 -0.97; O 0.42 -3.29 0.31; O -1.70 -1.76 2.39; Ti 1.59 -0.39 -3.02; Sr -2.02 2.83 -0.93"}, "cell 2": {"from_its_crystal_eV": 1.89, "charge_correction_in_that_eV": 0.36, "film's_bonds_changed": "none", "neighbours_Å": "O 2.02, O 2.02, O 2.05, O 2.13, O 2.17", "guest's_Bader_charge_e": 1.11, "cell's_moment_μB": 0.0, "guest's_Hirshfeld_moment_μB": 0.01, "highest_filled_level": {"over_the_film's_valence_edge_eV": 1.08, "share_on_the_guest": 0.66}, "lowest_empty_level": {"over_the_film's_valence_edge_eV": 2.57, "share_on_the_guest": 0.5}, "atoms_within_3.6_Å_of_the_guest_xyz": "O -1.24 -1.16 1.08; O 0.43 -1.59 -1.17; O 1.56 -0.51 1.24; O -0.52 1.27 1.64; O 0.71 1.26 -1.61; Ti 0.14 -0.82 2.52; Ti 1.04 -0.44 -2.48; Ti -2.31 0.44 1.68; O -2.82 1.25 0.04; Sr -0.34 3.12 0.00"}}}, "+3": {"mean_from_its_crystal_eV": {"r²SCAN": 1.73, "r²SCAN+rVV10": 1.69, "PBEsol": 2.4}, "mean_from_the_free_atom_eV": {"r²SCAN": -4.54, "r²SCAN+rVV10": -4.98, "PBEsol": -5.36, "HSE06": -4.17, "DD-PBE0": -4.19}, "r²SCAN_lowest_sites": {"cell 1": {"from_its_crystal_eV": 1.09, "the_same_in_VASP_6.6.1_eV": 1.12, "charge_correction_in_that_eV": 0.68, "film's_bonds_changed": {"broken": {"Sr–O": 11}, "made": {"Sr–O": 8}}, "neighbours_Å": "O 1.94, O 1.95, O 1.97, O 1.99", "guest's_Bader_charge_e": 1.44, "cell's_moment_μB": 3.0, "guest's_Hirshfeld_moment_μB": 2.29, "highest_filled_level": {"over_the_film's_valence_edge_eV": 0.21, "share_on_the_guest": 0.73}, "lowest_empty_level": {"over_the_film's_valence_edge_eV": 2.0, "share_on_the_guest": 0.7}, "atoms_within_3.6_Å_of_the_guest_xyz": "O 0.05 -0.89 -1.72; O 1.74 -0.77 0.41; O -1.74 0.53 -0.76; O -0.15 0.75 1.83; Ti -1.47 0.15 -2.68; Ti -0.78 -0.48 3.14; Ti 1.96 -2.60 -0.28; O 0.41 -3.30 0.28; Sr -1.68 -2.77 -0.99; O -1.71 -1.76 2.36; Ti 1.60 -0.46 -3.09"}, "cell 2": {"from_its_crystal_eV": 2.38, "charge_correction_in_that_eV": 0.84, "film's_bonds_changed": "none", "neighbours_Å": "O 1.94, O 1.95, O 2.01, O 2.07, O 2.13", "guest's_Bader_charge_e": 1.41, "cell's_moment_μB": 1.0, "guest's_Hirshfeld_moment_μB": 0.74, "highest_filled_level": {"over_the_film's_valence_edge_eV": 0.55, "share_on_the_guest": 0.63}, "lowest_empty_level": {"over_the_film's_valence_edge_eV": 1.56, "share_on_the_guest": 0.61}, "atoms_within_3.6_Å_of_the_guest_xyz": "O 1.41 -0.52 1.23; O -1.24 -1.13 0.99; O 0.34 -1.56 -1.22; O 0.58 1.21 -1.57; O -0.55 1.24 1.64; Ti 1.00 -0.45 -2.53; Ti 0.03 -0.81 2.66; Ti -2.39 0.45 1.67; O -2.90 1.28 0.07; Sr -0.45 3.15 0.03"}}}, "+4": {"mean_from_its_crystal_eV": {"r²SCAN": 1.76, "r²SCAN+rVV10": 1.71, "PBEsol": 2.29}, "mean_from_the_free_atom_eV": {"r²SCAN": -4.51, "r²SCAN+rVV10": -4.96, "PBEsol": -5.47, "HSE06": -4.01, "DD-PBE0": -4.02}, "r²SCAN_lowest_sites": {"cell 1": {"from_its_crystal_eV": 0.98, "the_same_in_VASP_6.6.1_eV": 1.06, "charge_correction_in_that_eV": 0.87, "film's_bonds_changed": {"broken": {"Sr–O": 47, "Ti–O": 14}, "made": {"Sr–O": 43, "Ti–O": 16}}, "neighbours_Å": "O 1.94, O 1.96, O 1.98, O 2.00, O 2.07, O 2.17", "guest's_Bader_charge_e": 1.81, "cell's_moment_μB": 2.0, "guest's_Hirshfeld_moment_μB": 1.37, "highest_filled_level": {"over_the_film's_valence_edge_eV": 0.6, "share_on_the_guest": 0.54}, "lowest_empty_level": {"over_the_film's_valence_edge_eV": 1.69, "share_on_the_guest": 0.58}, "atoms_within_3.6_Å_of_the_guest_xyz": "O -1.17 0.38 -1.50; O -1.41 -0.59 1.22; O 1.49 -0.44 1.23; O -0.20 1.69 1.03; O 0.12 -2.00 -0.53; O 1.52 0.42 -1.49; Ti 1.62 -1.57 -1.44; Ti -0.95 0.52 2.85; Sr -2.34 -1.90 -1.23; Sr -0.94 3.08 -0.95; Sr 2.11 1.75 2.12; Sr -0.46 -2.80 2.15; Ti 0.85 0.70 -3.39"}, "cell 2": {"from_its_crystal_eV": 2.55, "charge_correction_in_that_eV": 1.15, "film's_bonds_changed": {"broken": {"Sr–O": 5, "Ti–O": 4}, "made": {"Sr–O": 5, "Ti–O": 2}}, "neighbours_Å": "O 1.94, O 1.98, O 2.00, O 2.01, O 2.03, O 2.09", "guest's_Bader_charge_e": 1.81, "cell's_moment_μB": 2.0, "guest's_Hirshfeld_moment_μB": 1.42, "highest_filled_level": {"over_the_film's_valence_edge_eV": 0.54, "share_on_the_guest": 0.63}, "lowest_empty_level": {"over_the_film's_valence_edge_eV": 1.39, "share_on_the_guest": 0.63}, "atoms_within_3.6_Å_of_the_guest_xyz": "O 0.76 -1.18 -1.34; O -1.43 -1.19 0.68; O 1.20 -0.82 1.38; O 1.49 1.35 -0.16; O -0.35 0.94 -1.77; O -0.87 1.02 1.60; Ti -0.29 -1.06 2.58; Ti 0.85 -0.17 -3.01; Ti -2.72 0.22 1.58; Sr -1.18 2.93 0.13; Ti 1.30 2.37 -1.81; Sr 3.20 -0.41 -0.45; Sr 1.88 1.51 2.41; O -3.32 1.19 0.05"}}}}, "charges_with_no_value": {"−1": "In r²SCAN an electron lies in the film, away from the guest, in most or all of the cells."}, "doubts": ["Some of these results are doubtful; see the notes after them."], "notes_on_the_results": {"doubts": ["At charge +2, the cells' sites rank quite differently in PBEsol than in r²SCAN, so the mean there is probably too high, and its levels unsure.", "At charge +3, the cells' sites rank quite differently in PBEsol than in r²SCAN, so the mean there is probably too high, and its levels unsure.", "At charge +4, the cells' sites rank quite differently in PBEsol than in r²SCAN, so the mean there is probably too high, and its levels unsure."]}, "run_times": ["relaxations with a learned potential, and not DFT, 24 runs (106 atoms): 5 to 21 s each on one shared H100.", "relaxations at each charge, in r²SCAN at the searches' cutoff, in our DFT code, 2 runs (106 atoms): 370 to 475 s each on one H100.", "relaxations at each charge, in r²SCAN at the searches' cutoff, in our DFT code, 13 runs (106 atoms): 969 to 5,461 s each on 4 vCPUs (AMD EPYC 9755).", "relaxations of the film with the guest taken out, in r²SCAN at the searches' cutoff, in our DFT code, 4 runs (105 atoms): 296 to 1,160 s each on 4 vCPUs (AMD EPYC 9755).", "single points in r²SCAN, with the search for lower states, in our DFT code, 2 runs (105 atoms): 228 to 555 s each on 8 vCPUs (AMD EPYC 9755).", "single points in r²SCAN, then r²SCAN+rVV10, then PBEsol, with the search for lower states, in our DFT code, 14 runs (105 to 106 atoms): 117 to 2,443 s each on 8 vCPUs (AMD EPYC, AMD EPYC 9755, Intel Xeon).", "single points in HSE06, then DD-PBE0, with the search for lower states, in our DFT code, 2 runs (105 atoms): 17 to 21 s each on one H200.", "single points in HSE06, then DD-PBE0, with the search for lower states, in our DFT code, 12 runs (106 atoms): 36 to 97 s each on one H100.", "the free atom in r²SCAN, in our DFT code (1 atoms): 29 s on 8 vCPUs (AMD EPYC).", "the free atom in r²SCAN+rVV10, in our DFT code (1 atoms): 34 s on 8 vCPUs (AMD EPYC).", "the free atom in PBEsol, in our DFT code (1 atoms): 9 s on 8 vCPUs (AMD EPYC).", "the free atom in HSE06, in our DFT code (1 atoms): 70 s on 8 vCPUs (AMD EPYC).", "the free atom in DD-PBE0, in our DFT code (1 atoms): 159 s on 8 vCPUs (AMD EPYC).", "the guest's own crystal, relaxed in r²SCAN, in our DFT code (2 atoms): 16 s on 8 vCPUs (AMD EPYC).", "the guest's own crystal, relaxed in r²SCAN+rVV10, in our DFT code (2 atoms): 17 s on 8 vCPUs (AMD EPYC).", "the guest's own crystal, relaxed in PBEsol, in our DFT code (2 atoms): 9 s on 8 vCPUs (AMD EPYC)."]}